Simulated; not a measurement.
{"formula": "Mg(NH3)2Cl2", "space_group": "C2/m", "property": "point defect", "of": {"defect": "Pr on Mg's site"}, "method": {"name": "HSE06 supercell at one k-point, with the atoms held where r²SCAN+rVV10 left them after a search in PBEsol, and corrected for its size, with the 4f electrons of Pr held in the core, as many as Pr³⁺ has", "program": "VASP 6.6.1, with our DFT code for the band gap and the permittivities, and pydefect 0.10.1 for the correction", "known_error": "This sort of defect wasn't checked systematically, but donors' levels deeper than 0.1 eV were 0.3 eV from measured ones on average, and anion vacancies' 0.5 eV; any level at which the 4f shell of Pr gains or loses an electron is missing, and so is any charge that needs one."}, "notes": ["Charges from +1 to −1 were calculated, in a supercell of 88 atoms whose images lie 10.9 Å apart. There, at one mean-value k-point, away from Γ, VASP relaxed 13 defect structures with PBEsol, and then, with r²SCAN+rVV10, the best at each charge that the defect held. A relaxation stops, often at its first step in the second functional, once it is predicted to gain under 4 meV more in the first or 8 meV in the second, and that gain is counted. One that runs out of steps may have up to 50 meV left. The size correction (after Kumagai and Oba) uses a static permittivity of 4.0 to 5.5 by axis.", "The 4f electrons of Pr are held in the core, so any band edge, level or trapping that they would bring is left out.", "Only the nearest neighbours are listed, so longer bonds may be left out.", "The remaining notes are on the crystal's structure and ground state.", "The gap in r²SCAN+rVV10 is typically 20 to 30% too narrow, by our tests."], "caution": "Some of these results are doubtful; see the notes after them.", "structure": {"cell": {"a": 8.066, "b": 8.049, "c": 3.724, "beta": 90.97}, "sites": [["Mg", "2a", 0, 0, 0], ["N", "4i", 0.2654, 0, 0.0079], ["H", "4i", 0.316, 0, 0.7599], ["H", "8j", 0.1851, 0.3989, 0.8645], ["Cl", "4h", 0, 0.2162, 0.5]], "relaxed_in": "r²SCAN+rVV10", "starting_structure": "a calculated one from the Materials Project"}, "values": {"host_band_gap_eV": 6.37, "stable_charges": [1, 0], "transition_levels": [{"charges": "+1/0", "above_valence_band_eV": 5.08, "below_conduction_band_eV": 1.29}]}, "ground_state": {"method": "r²SCAN+rVV10", "program": "our DFT code", "energy_above_hull_meV_per_atom": 0, "magnetic_order": "none"}, "notes_on_the_results": {"notes": ["The perfect crystal gains by a distortion that a defect or a carrier set off in another calculation, so it is probably unstable at 0 K, and these numbers are for the undistorted form.", "VASP then ran HSE06 on three of the defect's structures and on the perfect cell, with the atoms held. Those are the states that were stable in r²SCAN or might become so, and the hybrid hasn't tested any other charge. The valence-band top is the perfect cell's highest level, moved by r²SCAN's step from its k-point to the true top, and the gap of 6.4 eV is HSE06's by our DFT code.", "As the Fermi level rises through the gap, the defect's charge goes from +1 to 0. (+1/0) lies 5.08 eV above the valence-band top and 1.29 eV below the conduction-band bottom. No negative state was found to be stable in the gap (though the crossing (0/−1) lies only 0.18 eV inside the conduction band).", "Counting from the valence-band top, the study from r²SCAN+rVV10's energies, in the same gap, has (+1/0) at 5.08 eV.", "At a charge of +1, it has 2 N at 2.53 to 2.56 Å, 4 Cl at 2.71 to 2.77 Å and 2 H at 3.08 Å, where Mg had 2 N at 2.14 Å, 4 Cl at 2.55 Å and 2 H at 2.71 Å. At a charge of 0, with one unpaired electron and 92% of the atoms' spin on one Pr, it has 2 N at 2.58 to 2.60 Å, 4 Cl at 2.78 to 2.91 Å and 4 H at 3.11 Å, where Mg had 2 N at 2.14 Å, 4 Cl at 2.55 Å and 4 H at 2.71 Å.", "HSE06 often makes so wide a gap too narrow, by a few tenths of an eV or, in the widest, by over 2 eV, so levels may lie further from one edge or both than is given, and one just inside the true gap may be missed.", "The remaining notes are on the crystal's structure and ground state.", "The crystal's relaxation began in space group C2 with 11 atoms in the primitive cell, and ended within 0.03 Å of the higher symmetry of space group C2/m."]}, "run_times": {"this_property": ["Our DFT code, r²SCAN single point, 2 runs (11 atoms): 6 s (72 k-points) and 12 s (320 k-points) on 4 vCPUs (Intel Xeon).", "Our DFT code, r²SCAN single point with band energies, 3 runs (11 atoms): from 7 s (72 k-points, bands at 5 k-points) to 11 s (72 k-points, bands at 151 k-points) on 4 vCPUs (Intel Xeon), summing to 27 s.", "Our DFT code, HSE06 single point (11 atoms, 54 k-points): 15 s on 16 vCPUs (Intel Xeon).", "Our DFT code, r²SCAN DFPT Γ-point phonons, permittivity and Born charges with their ground state (11 atoms, 72 k-points, further k-points of its own for the field's response): 19 s on 16 vCPUs (Intel Xeon).", "pydefect, finite-size charge corrections, 14 runs: 2 to 3 s each on 4 vCPUs, summing to 33 s.", "Its runs, timed or not, include those on the perfect crystal, and the semilocal search for the defect's structures."]}}